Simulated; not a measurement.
{"material": "Lu₃Si₅ on 6H-SiC(0001)", "family": "contacts to silicon carbide", "design": {"semiconductor": "6H-SiC", "face": "(0001)", "contact": "Lu3Si5"}, "name": "Lu₃Si₅ on 6H-SiC(0001)", "semiconductor": "6H-SiC", "semiconductor_face": "(0001)", "contact": "Lu3Si5", "contact_structure": "AlB₂ type with ordered vacancies", "contact_space_group": "P-62m", "spin": "none, so any magnetic order is left out", "terminating_element": null, "segregated_element": null, "method": "Periodic cells of alternating semiconductor and contact, each with two interfaces and its own orientation of the contact, which takes the strain. The learned potential PET-MAD chose each cell's endings and arrangement. Our DFT code then relaxed all but the semiconductor's middle in r²SCAN (PAW, 480 eV). A barrier joins r²SCAN's Fermi level to the bulk's HSE06 band edges through the electrostatic potential in that middle, with spin–orbit coupling in the valence edge. It is the named face's, and the interface energy is the mean of that face's and the opposite one's. The interface energy is against the bulk semiconductor and the strained contact, whose strain energy is the learned potential's, at the chemical potentials given, which are in the middle of any range that is left free, and against the pure element for any added atoms. That with no reservoir has each cell at the potentials that favour it least, of those that the two crystals allow. A relaxation has settled once its forces are under 0.12 eV/Å and the next step promises under 0.03 eV, or once they are under 0.35 eV/Å and two steps have gained under 0.03 eV.", "check_against_measurements": {"summary": "This method failed its comparison with measurements on such contacts. Against 8 published barriers of cleanly laid or reacted contacts on bare 6H-SiC, it was 0.39 eV off (root mean square), and 0.18 eV too high on average. Seven more, on oxygen-covered 3C-SiC, were 0.71 eV too low. Over all 15, the difference between two contacts was 0.51 eV off, which is worse than the 0.41 eV of predicting none, and had the right sign in only 12 of 23 pairs that differ by 0.2 eV or more. Most compounds, and interface energies, are unchecked. The calculated gaps are 0.11 to 0.14 eV under the measured ones in Hara's thesis (Kyoto University). So these values are this method's, and aren't known to be a real contact's.", "properties": {}}, "known_limit": "Where our DFT code holds a lanthanide's 4f shell in the core, it uses pslibrary's PAW files with an added f projector. That projector was set by agreement with VASP, so a repeat in VASP isn't wholly independent.", "notes": ["with one cell, the barrier is that of the arrangement found, and another search could give a different one", "on this polar face the barrier is rough, as the potential's slope in the semiconductor's middle is followed in a straight line to the face", "the 4f electrons of Lu are held in the core, as for a trivalent atom", "every interface is clean and at 0 K; the search lets the outer 3 to 4 Å of each crystal mix, which for a reactive metal can take up most or all of the contact, as that may be only 11 Å thick", "the search is short and can miss the lowest arrangement, and the barriers have no image lowering or band bending", "the k-mesh is shifted to leave out the zone's centre, so states at a band's very edge aren't sampled; a negative barrier means that the Fermi level lies in the band, and its size is rough", "VASP supplied the band edges' small steps from the k-mesh to the true extrema, and the spin–orbit shift", "the search could add or remove outer atoms, so the element that meets the contact needn't be the one that usually ends this face"], "electron_barrier_eV": 0.84, "hole_barrier_eV": 2.07, "hse06_band_gap_eV": 2.91, "interface_energy_J_per_m2": 1.31, "interface_energy_with_no_reservoir_J_per_m2": 1.39, "values_are": "means over the cells", "cells_without_a_result": 0, "barrier_standard_error_eV": 0.27, "barrier_standard_error_is": "from the 0.27 eV by which such a contact's cells usually scatter", "chemical_potentials_against_the_elements_eV": {"Si": -0.36, "C": -0.36, "Lu": -1.15}, "cells": [{"contact_face": "(0001)", "contact_strains_percent": [-4.5, -4.5], "area_angstrom2": 32.8, "formula": "C36Lu12Si55", "electron_barrier_eV": 0.84, "hole_barrier_eV": 2.07, "interface_energy_J_per_m2": 1.31, "rough_electron_barrier_at_the_opposite_face_eV": 1.62, "k_mesh": [6, 6, 1], "largest_force_eV_per_angstrom": 0.053, "relaxation_settled": true, "thickest_mixed_layer_angstrom": 0.0, "contact_atoms": 31, "contact_atoms_over_3.6_angstrom_from_the_semiconductors": 24, "structure_from_the_learned_potential": {"lattice_angstrom": [[6.153, 0.0, 0.0], [-3.077, 5.329, 0.0], [0.287, 0.351, 39.53]], "species": ["Si", "Si", "Si", "Si", "Si", "Lu", "Lu", "Lu", "C", "C", "C", "C", "Si", "Si", "Si", "Si", "C", "C", "C", "C", "Si", "Si", "Si", "Si", "C", "C", "C", "C", "Si", "Si", "Si", "Si", "C", "C", "C", "C", "Si", "Si", "Si", "Si", "C", "C", "C", "C", "Si", "Si", "Si", "Si", "C", "C", "C", "C", "Si", "Si", "Si", "Si", "C", "C", "C", "C", "Si", "Si", "Si", "Si", "C", "C", "C", "C", "Si", "Si", "Si", "Si", "C", "C", "C", "C", "Si", "Si", "Si", "Si", "Si", "Si", "Si", "Si", "Lu", "Lu", "Lu", "Si", "Si", "Si", "Si", "Si", "Lu", "Lu", "Lu", "Si", "Si", "Si", "Si", "Si", "Lu", "Lu", "Lu"], "cartesian_positions_angstrom": [[1.546, 0.888, -14.461], [1.546, 4.438, -14.402], [-0.777, 3.975, -14.348], [3.115, 2.661, -14.348], [-0.771, 1.354, -14.346], [-2.687, 4.701, -12.353], [3.436, 0.642, -12.352], [0.816, 2.649, -12.349], [1.538, 0.887, -10.507], [-0.002, 3.57, -10.382], [3.061, 3.541, -10.381], [4.631, 0.881, -10.379], [-0.019, 1.766, -9.763], [-1.522, 4.428, -9.762], [3.077, 1.796, -9.762], [1.538, 4.441, -9.755], [0.008, 1.776, -7.875], [3.071, 1.768, -7.874], [-1.545, 4.448, -7.874], [1.537, 4.44, -7.862], [-1.539, 2.664, -7.246], [6.149, -0.0, -7.236], [3.077, -0.004, -7.236], [1.539, 2.666, -7.236], [-0.001, 0.001, -5.343], [4.614, 2.664, -5.351], [3.074, -0.0, -5.344], [1.538, 2.664, -5.344], [1.537, 4.441, -4.721], [3.076, 1.776, -4.721], [-1.54, 4.44, -4.721], [-0.001, 1.777, -4.721], [1.538, 4.441, -2.831], [3.077, 1.776, -2.831], [-1.538, 4.441, -2.831], [0.0, 1.776, -2.831], [0.0, 3.553, -2.204], [1.538, 0.888, -2.204], [3.077, 3.553, -2.204], [4.615, 0.888, -2.204], [0.0, 3.553, -0.317], [1.538, 0.888, -0.317], [3.077, 3.553, -0.317], [4.615, 0.888, -0.317], [0.0, 0.0, 0.314], [4.615, 2.664, 0.314], [3.077, 0.0, 0.314], [1.538, 2.664, 0.314], [0.0, 0.0, 2.206], [4.615, 2.664, 2.206], [3.077, 0.0, 2.206], [1.538, 2.664, 2.206], [0.0, 3.553, 2.831], [1.538, 0.888, 2.831], [3.077, 3.553, 2.831], [4.615, 0.888, 2.831], [0.004, 3.552, 4.724], [1.535, 0.888, 4.725], [3.08, 3.555, 4.722], [4.612, 0.891, 4.722], [1.543, 4.444, 5.345], [3.073, 1.779, 5.344], [-1.534, 4.439, 5.346], [-0.005, 1.776, 5.35], [3.064, 1.782, 7.237], [1.551, 4.448, 7.239], [-1.524, 4.435, 7.24], [-0.014, 1.774, 7.248], [1.522, 2.671, 7.855], [0.011, 5.336, 7.857], [-3.052, 5.324, 7.868], [4.596, 2.662, 7.877], [1.488, 2.674, 9.749], [3.113, 0.011, 9.753], [-3.01, 5.309, 9.778], [4.562, 2.647, 9.8], [1.585, 4.45, 10.365], [-0.04, 1.759, 10.377], [2.989, 1.771, 10.415], [-1.452, 4.418, 10.425], [1.802, 4.48, 12.697], [-0.238, 1.627, 12.71], [2.218, 1.68, 12.732], [-0.648, 4.31, 12.764], [3.879, 1.076, 14.832], [-2.361, 4.953, 14.832], [0.904, 3.006, 14.888], [1.837, 4.774, 16.908], [-0.469, 1.661, 16.913], [1.847, 1.239, 16.895], [3.401, 3.01, 16.853], [-0.48, 4.355, 16.902], [3.82, 1.126, 18.953], [0.937, 3.011, 18.958], [-2.333, 4.897, 18.952], [1.832, 4.788, 21.016], [-0.474, 1.679, 21.023], [1.833, 1.237, 21.018], [3.374, 3.012, 21.018], [-0.477, 4.346, 21.023], [3.83, 1.132, 23.076], [0.929, 3.018, 23.076], [-2.333, 4.891, 23.077]]}, "structure_relaxed_in_r2scan": {"lattice_angstrom": [[6.153, 0.0, 0.0], [-3.077, 5.329, 0.0], [0.285, 0.345, 39.671]], "species": ["Si", "Si", "Si", "Si", "Si", "Lu", "Lu", "Lu", "C", "C", "C", "C", "Si", "Si", "Si", "Si", "C", "C", "C", "C", "Si", "Si", "Si", "Si", "C", "C", "C", "C", "Si", "Si", "Si", "Si", "C", "C", "C", "C", "Si", "Si", "Si", "Si", "C", "C", "C", "C", "Si", "Si", "Si", "Si", "C", "C", "C", "C", "Si", "Si", "Si", "Si", "C", "C", "C", "C", "Si", "Si", "Si", "Si", "C", "C", "C", "C", "Si", "Si", "Si", "Si", "C", "C", "C", "C", "Si", "Si", "Si", "Si", "Si", "Si", "Si", "Si", "Lu", "Lu", "Lu", "Si", "Si", "Si", "Si", "Si", "Lu", "Lu", "Lu", "Si", "Si", "Si", "Si", "Si", "Lu", "Lu", "Lu"], "cartesian_positions_angstrom": [[1.551, 0.887, -14.444], [1.552, 4.439, -14.386], [-0.766, 3.984, -14.36], [3.111, 2.658, -14.36], [-0.765, 1.349, -14.36], [-2.704, 4.738, -12.331], [3.42, 0.599, -12.336], [0.872, 2.651, -12.319], [1.538, 0.887, -10.518], [-0.001, 3.58, -10.378], [3.049, 3.539, -10.379], [4.637, 0.874, -10.374], [-0.02, 1.772, -9.77], [-1.528, 4.427, -9.769], [3.082, 1.792, -9.77], [1.537, 4.442, -9.743], [0.01, 1.777, -7.874], [3.07, 1.767, -7.873], [-1.546, 4.45, -7.874], [1.537, 4.441, -7.846], [-1.54, 2.664, -7.254], [6.149, 0.001, -7.236], [3.076, -0.003, -7.236], [1.54, 2.666, -7.236], [-0.0, 0.002, -5.34], [4.614, 2.664, -5.352], [3.074, -0.0, -5.34], [1.539, 2.663, -5.34], [1.538, 4.441, -4.722], [3.076, 1.776, -4.722], [-1.54, 4.441, -4.722], [0.0, 1.777, -4.722], [1.538, 4.441, -2.831], [3.077, 1.776, -2.831], [-1.538, 4.441, -2.831], [0.0, 1.776, -2.831], [0.0, 3.553, -2.204], [1.538, 0.888, -2.204], [3.077, 3.553, -2.204], [4.615, 0.888, -2.204], [0.0, 3.553, -0.317], [1.538, 0.888, -0.317], [3.077, 3.553, -0.317], [4.615, 0.888, -0.317], [0.0, 0.0, 0.314], [4.615, 2.664, 0.314], [3.077, 0.0, 0.314], [1.538, 2.664, 0.314], [0.0, 0.0, 2.206], [4.615, 2.664, 2.206], [3.077, 0.0, 2.206], [1.538, 2.664, 2.206], [0.0, 3.553, 2.831], [1.538, 0.888, 2.831], [3.077, 3.553, 2.831], [4.615, 0.888, 2.831], [0.003, 3.551, 4.722], [1.536, 0.887, 4.722], [3.078, 3.554, 4.719], [4.613, 0.889, 4.718], [1.542, 4.444, 5.342], [3.074, 1.778, 5.338], [-1.535, 4.438, 5.343], [-0.005, 1.774, 5.343], [3.066, 1.781, 7.226], [1.547, 4.448, 7.232], [-1.526, 4.434, 7.234], [-0.011, 1.77, 7.236], [1.522, 2.67, 7.845], [0.008, 5.338, 7.856], [-3.054, 5.32, 7.865], [4.6, 2.659, 7.866], [1.494, 2.678, 9.728], [3.104, 0.019, 9.751], [-3.017, 5.303, 9.775], [4.584, 2.644, 9.776], [1.568, 4.45, 10.356], [-0.022, 1.753, 10.37], [3.007, 1.79, 10.394], [-1.456, 4.409, 10.425], [1.694, 4.449, 12.69], [-0.135, 1.687, 12.716], [2.353, 1.921, 12.723], [-0.766, 4.182, 12.771], [3.855, 1.034, 14.87], [-2.386, 4.974, 14.876], [0.939, 2.995, 14.952], [1.839, 4.776, 16.952], [-0.486, 1.67, 16.966], [1.838, 1.23, 16.926], [3.39, 3.0, 16.913], [-0.478, 4.353, 16.946], [3.792, 1.074, 19.011], [0.978, 3.005, 19.011], [-2.35, 4.926, 19.012], [1.835, 4.786, 21.106], [-0.48, 1.681, 21.11], [1.831, 1.229, 21.103], [3.374, 3.003, 21.104], [-0.472, 4.341, 21.11], [3.801, 1.08, 23.206], [0.977, 3.013, 23.199], [-2.35, 4.922, 23.203]]}}], "notes_on_the_results": {"notes": ["the search could add or remove atoms at the chemical potentials given, as if from a reservoir, and the interface energy includes what that gained; had the two crystals been their only source, with pure elements left over, the same cells would give 1.39 J/m², or less if those elements reacted in turn"]}, "run_times": ["structure search with the learned potential PET-MAD (103 atoms): 416 s on 16 vCPUs (AMD EPYC).", "r²SCAN relaxation in our DFT code (103 atoms): 410 s on 16 vCPUs (Intel Xeon).", "r²SCAN single point in our DFT code (103 atoms): 230 s on 16 vCPUs (Intel Xeon)."]}